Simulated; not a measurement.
{"formula": "B4C", "space_group": "Cm", "property": "relaxed structure and ground state", "method": {"name": "r²SCAN-L", "program": "VASP 6.6.1", "in_general": "The crystal is relaxed with density functional theory in VASP, a plane-wave PAW code, using r²SCAN-L, a meta-GGA functional that takes the density's Laplacian in place of the orbitals' kinetic energy, with spin. DFT starts from a learned potential's guess (PET-MAD or PET-OMat) where that lies near the starting structure, and from the starting structure too where the guess goes far. A few collinear magnetic orders are tried wherever a moment survives, and the relaxation keeps the starting symmetry unless such an order lowers it. All this is at 0 K, for perfectly ordered crystals, without zero-point energy, spin–orbit coupling, a Hubbard U or long-range dispersion forces. VASP gives the energies, forces and stresses, and our own optimiser moves the atoms and the cell, with the stress corrected for the finite cutoff. With moments it converges badly in VASP at these settings. In our tests on 16 small magnets a tenth of its runs failed, and only four crystals had a result after four or more hours on 16 CPUs. Four elements that it doesn't take here converged in it to energies that seem too low by over 0.1 eV per atom, and a compound could do the same.", "caveats": ["In our tests this functional took one or more elements, which it isn't run on, to energies that seem too low by over 0.1 eV per atom. A compound could do the same.", "Real boron carbide has mostly B₁₁C icosahedra and C–B–C chains, and is rhombohedral because the C takes different places in different icosahedra. In this ordered monoclinic model it always takes the same."]}, "values": {"volume_Å3_per_atom": 7.23, "density_g_per_cm3": 2.54, "formation_energy_eV_per_atom": -0.118, "band_gap_eV": 3.03, "least_direct_gap_eV": 3.3, "magnetic_order": "none"}, "structure": {"cell": {"a": 8.762, "b": 5.599, "c": 5.051, "beta": 118.83}, "sites": [["B", "2a", 0, 0, 0], ["B", "2a", 0.1853, 0, 0.6568], ["B", "2a", 0.3835, 0, 0.6313], ["B", "2a", 0.6939, 0, 0.8095], ["B", "4b", 0.0248, 0.1626, 0.324], ["B", "4b", 0.1327, 0.2568, 0.119], ["B", "4b", 0.2511, 0.2543, 0.5142], ["B", "4b", 0.3571, 0.1612, 0.3045], ["C", "2a", 0.1965, 0, 0.9937], ["C", "2a", 0.5729, 0, 0.9238], ["C", "2a", 0.8173, 0, 0.7013]], "relaxed_in": "r²SCAN-L", "starting_structure": "a calculated one from the Materials Project", "before_relaxation": {"space_group": "Cm", "cell": {"a": 8.755, "b": 5.594, "c": 5.046, "beta": 118.8}, "sites": [["B", "2a", 0, 0, 0], ["B", "2a", 0.1852, 0, 0.6566], ["B", "2a", 0.3833, 0, 0.631], ["B", "2a", 0.6939, 0, 0.8082], ["B", "4b", 0.0248, 0.1625, 0.3239], ["B", "4b", 0.1327, 0.2569, 0.1184], ["B", "4b", 0.2509, 0.2544, 0.5141], ["B", "4b", 0.3566, 0.161, 0.3039], ["C", "2a", 0.1964, 0, 0.9943], ["C", "2a", 0.5729, 0, 0.9228], ["C", "2a", 0.8176, 0, 0.7012]]}}, "notes_on_the_results": {"notes": ["Relaxed B₄C: space group Cm, 15 atoms in the primitive cell, 7.23 Å³ per atom, 2.54 g/cm³", "Neighbours: B1 and B6 have 2 C at 1.58 to 1.77 Å and 4 B at 1.75 to 1.80 Å. B2, B3 and B7 have 1 C at 1.60 to 1.66 Å and 5 B at 1.75 to 1.83 Å. B4 has 2 C at 1.43 Å (179° apart). B5 has 6 B at 1.73 to 1.83 Å. B8 has 5 B at 1.73 to 1.81 Å and 1 C at 1.77 Å. C1 has 6 B (1 at 1.66, 1 at 1.74 and 4 at 1.77 Å). C2 has 4 B (1 at 1.43, 1 at 1.60 and 2 at 1.61 Å). C3 has 4 B (1 at 1.43, 1 at 1.58 and 2 at 1.61 Å).", "Formation energy: −0.118 eV per atom, from α-rhombohedral B (space group R-3m) and graphite (space group P6_3/mmc).", "Magnetism: no moments survive from a start with parallel spins.", "Band gap (r²SCAN-L): 3.03 eV, indirect, from the zone-boundary point k = (1, 0, 0) to the zone-boundary point k = (0, 0, 0.5). The least direct gap is 3.30 eV, at the zone-boundary point k = (0, 0, 0.5). Here k is in the reciprocal axes of the conventional cell."]}, "run_times": {"this_calculation": ["The learned potential PET-MAD, first guess at the structure, which DFT may not use (15 atoms): 10 s on 4 vCPUs (AMD EPYC).", "VASP, r²SCAN-L single point, 2 runs (15 atoms): 54 s (48 k-points, spin-polarised, light settings) and 99 s (189 k-points) on 4 vCPUs.", "The learned potential PET-OMat, finite-difference Hessian to precondition DFT's relaxation (15 atoms): 10 s on 4 vCPUs (AMD EPYC).", "VASP, r²SCAN-L relaxation (15 atoms, 48 k-points, 4 steps): 81 s on 16 vCPUs (AMD EPYC).", "VASP, r²SCAN-L single point with band energies (15 atoms, 80 k-points, bands at 174 k-points): 75 s on 16 vCPUs (AMD EPYC).", "Together these used 53 vCPU-minutes."]}}